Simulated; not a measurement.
{"formula": "K2NaPaO4", "space_group": "P2/m", "property": "relaxed structure and formation energy", "method": {"name": "r²SCAN", "program": "dft", "known_error": "On compounds of Pa to Cm in our tests, with or without rVV10, it missed over 50 measured formation enthalpies by 0.07 to 0.08 eV per atom and 147 volumes by 2.2% on average. Its competing phases and elements may have used any of our builds. Put on one zero, their energies agreed within 0.13 meV per atom in nine of ten, but about one magnetic run in fifty ended in another state."}, "notes": ["A learned potential took the relaxation's first steps, and DFT finished it. No distortion of lower symmetry was looked for, except any that an order of spins or orbitals brings, so the crystal may be unstable against one.", "The values with spin–orbit coupling rest on a further run, with no atom moved. All the others leave it out. With Pa to Cm we haven't tested the coupling's effect on the formation energy against measurement, and it can differ much between functionals and between programs.", "The hull is built from a list of measured and predicted phases of these elements, in the same method. Most of those were relaxed by a learned potential and then loosely by DFT, which in a few left the potential's cell as it was.", "In our tests the cohesive energies of Th to Cm missed by up to 1 eV per atom.", "A label such as K1 counts that element's sites, in the structure's order.", "The formation energy is relative to bcc K, bcc Na, tetragonal Pa and O₂ molecules.", "Our list of phases has no other structure of this formula, so none was compared.", "Few compounds of Pa have been made, so a missing competing phase is likelier than usual.", "Protactinium has no stable isotope, so this crystal is radioactive.", "Where empty 5f levels set the gap, that in r²SCAN can be far narrower than a hybrid functional's, and we haven't tested it against measurement.", "With spin–orbit coupling a gap in r²SCAN is usually too narrow, so it needn't be nearer the real one than the gap without."], "values": {"formation_energy_eV_per_atom": -2.692, "energy_above_hull_meV_per_atom": 13, "cohesive_energy_eV_per_atom": 5.26, "band_gap_eV": 3.43, "gap_is_direct": false, "least_direct_gap_eV": 3.48, "density_g_per_cm3": 5.02, "volume_Å3_per_atom": 16.4, "magnetic_order": "none", "formation_energy_with_spin_orbit_eV_per_atom": -2.703, "band_gap_with_spin_orbit_eV": 3.29, "least_direct_gap_with_spin_orbit_eV": 3.33, "dimensions_of_bonding": 3, "is_polar": false, "nearest_neighbours_Å": {"Pa–O": 2.05, "Na–O": 2.41, "K–O": 2.65}, "neighbours": {"K1": "6 O (4 at 2.86 and 2 at 2.95 Å) [KO₆ octahedron, angles 78 to 102°]", "K2": "6 O (2 at 2.65 and 4 at 2.70 Å)", "Na": "6 O (2 at 2.41 and 4 at 2.51 Å) [NaO₆ octahedron, angles 77 to 103°]", "Pa": "6 O (2 at 2.05 and 4 at 2.30 Å, the nearest two 180° apart) [PaO₆ octahedron, uneven bonds, angles 77 to 103°]", "O1": "1 Pa at 2.05 Å, 2 Na at 2.51 Å and 3 K (2 at 2.70 and 1 at 2.95 Å)", "O2": "2 Pa at 2.30 Å, 1 Na at 2.41 Å and 3 K (1 at 2.65 and 2 at 2.86 Å)"}, "shortest_distances_of_other_pairs_Å": {"K–K": 3.47, "Na–Pa": 3.47, "Na–Na": 3.6, "Pa–Pa": 3.6, "K–Na": 3.66, "K–Pa": 3.66}, "lowest_mixture_of_other_formulas": [{"formula": "K3PaO4", "space_group": "P2/c", "share_of_atoms": 0.667, "formation_energy_eV_per_atom": -2.691, "structure_is_by_analogy": true}, {"formula": "Na3PaO4", "space_group": "Fmmm", "share_of_atoms": 0.333, "formation_energy_eV_per_atom": -2.733, "structure_is_by_analogy": true}], "energy_above_that_mixture_meV_per_atom": 13}, "structure": {"cell": {"a": 5.929, "b": 3.595, "c": 6.455, "beta": 107.58}, "sites": [["K", "1a", 0, 0, 0], ["K", "1e", 0.5, 0.5, 0], ["Na", "1f", 0, 0.5, 0.5], ["Pa", "1g", 0.5, 0, 0.5], ["O", "2m", 0.282, 0, 0.693], ["O", "2n", 0.294, 0.5, 0.311]], "relaxed_in": "r²SCAN", "before_relaxation": {"source": "a calculated one from the Alexandria database", "space_group": "P2/m", "cell": {"a": 6.032, "b": 3.622, "c": 6.519, "beta": 107.58}, "sites": [["K", "1a", 0, 0, 0], ["K", "1e", 0.5, 0.5, 0], ["Na", "1f", 0, 0.5, 0.5], ["Pa", "1g", 0.5, 0, 0.5], ["O", "2m", 0.284, 0, 0.6922], ["O", "2n", 0.297, 0.5, 0.3123]]}}, "notes_on_the_results": {"notes": ["Through its 6 O, Na shares edges with 2 Na and 4 Pa. Through its 6 O, Pa shares edges with 4 Na and 2 Pa. That count leaves out K.", "No moments survive from a start with parallel spins.", "The band gap is indirect, from a point near k = (0.42, 0, 0.15) to the zone-boundary point k = (0, 0, 0.5). The least direct gap lies at a point near k = (0.57, 0, −0.25). Here k is in the reciprocal axes of the conventional cell."]}, "run_times": {"relaxation_and_ground_state": ["The learned potential PET-MAD, first guess at the structure, which DFT may not use (8 atoms): 15 s on 4 vCPUs (AMD EPYC).", "r²SCAN single point, 3 runs (8 atoms): from 5 s (50 k-points) to 27 s (80 k-points, spin-polarised) on 4 vCPUs, summing to 49 s.", "r²SCAN relaxation (8 atoms, 80 k-points, 6 steps): 9 s on 4 vCPUs (AMD EPYC).", "r²SCAN single point with band energies, 3 runs (8 atoms, 80 k-points): from 7 s (bands at 139 k-points) to 11 s (bands at 20 k-points) on 4 vCPUs, summing to 25 s.", "r²SCAN+SOC single point with band energies (8 atoms, 50 k-points, bands at 14 k-points): 25 s on 4 vCPUs (Intel Xeon).", "r²SCAN+SOC single point with band energies (8 atoms, 50 k-points, with a search for the band edges over many further k-points): 10 s on 16 vCPUs (Intel Xeon).", "Together these used 11 vCPU-minutes."]}}